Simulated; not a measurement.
{"material": "amorphous B₆₉Ca₂₁Si₁₀ oxide", "nominal_atomic_percent": {"B": 28.22, "Ca": 8.59, "O": 59.1, "Si": 4.09}, "how_its_cells_were_made": "The learned potential PET-MAD-S 1.6 cooled 6 melts of about 99 atoms (starting temperature 2900 to 3200 K) at 81 to 89 K/ps, with its pressure corrected to DFT's, to 45% of their starting temperature, and then to 300 K in a few ps. VASP, in r²SCAN+rVV10 without spin, then relaxed each glass's atoms and volume at 0 K. Springs kept the hot anions from pairing. So fast a quench leaves more disorder than a real glass has, and the composition may really crystallise or unmix.", "cell": "Number 3 of 6. One cell's values scatter about the glass's.", "atoms_in_the_cell": {"B": 28, "Ca": 9, "O": 59, "Si": 4}, "structure": {"method": "A learned potential's quench, last relaxed in r²SCAN+rVV10 by our DFT code.", "cubic_cell_side_angstrom": 10.558, "positions_angstrom": {"B": [[9.37, 3.36, 4.5], [2.1, 0.51, 2.79], [3.86, 5.21, 8.26], [7.5, 5.7, 3.3], [4.25, 9.99, 0.67], [5.77, 4.31, 2.08], [5.26, 3.26, 10.52], [6.86, 3.65, 8.53], [1.02, 8.62, 8.61], [7.7, 10.48, 0.34], [8.44, 10.01, 2.62], [2.19, 2.46, 4.06], [10.55, 2.81, 0.02], [3.92, 3.83, 4.89], [1.09, 5.03, 0.75], [7.93, 5.48, 7.52], [10.11, 4.97, 2.94], [8.46, 10.33, 7.39], [4.53, 0.2, 3.08], [5.58, 0.86, 10.06], [3.64, 4.77, 1.14], [0.03, 5.29, 5.28], [5.68, 7.55, 3.36], [4.97, 3.29, 7.01], [1.8, 6.34, 9.28], [2.25, 9.01, 1.63], [6.08, 9.73, 7.23], [1.36, 1.37, 6.17]], "Ca": [[8.97, 5.32, 10.15], [6.62, 1.52, 5.44], [2.53, 2.55, 9.12], [5.5, 6.49, 5.98], [10.29, 7.58, 2.77], [8.08, 2.51, 2.08], [2.83, 6.45, 3.63], [3.95, 9.53, 5.56], [6.44, 7.61, 8.99]], "O": [[9.9, 4.15, 5.52], [7.69, 0.27, 1.85], [9.29, 3.09, 0.31], [3.34, 8.99, 0.79], [0.55, 0.42, 5.49], [7.15, 9.13, 0.14], [3.28, 3.24, 3.79], [0.26, 6.22, 6.24], [6.91, 0.93, 10.26], [4.66, 7.79, 4.17], [8.36, 8.64, 2.39], [5.5, 0.25, 3.97], [6.7, 6.7, 3.79], [9.85, 3.62, 3.19], [8.52, 10.35, 6.0], [10.53, 5.37, 1.64], [1.83, 1.25, 7.39], [1.6, 1.74, 3.04], [0.5, 5.57, 3.98], [5.85, 3.17, 1.33], [5.44, 0.27, 6.85], [1.61, 10.26, 1.83], [6.2, 2.97, 7.48], [8.08, 4.18, 8.25], [1.8, 7.93, 2.24], [4.84, 10.23, 10.01], [1.93, 7.63, 8.86], [5.57, 8.48, 7.03], [4.67, 5.13, 2.05], [9.32, 10.47, 3.54], [4.83, 6.09, 8.22], [10.26, 8.54, 4.97], [4.82, 1.99, 9.95], [0.85, 6.01, 10.21], [7.54, 6.63, 0.73], [3.99, 3.88, 7.75], [8.84, 5.83, 3.26], [6.29, 3.9, 9.73], [3.19, 0.09, 3.57], [1.06, 3.67, 0.19], [2.57, 5.33, 8.77], [3.9, 5.12, 5.12], [4.65, 0.25, 1.7], [6.89, 4.52, 2.86], [9.1, 10.47, 0.06], [8.26, 6.52, 8.34], [2.23, 7.91, 5.49], [3.99, 4.01, 0.07], [8.4, 2.45, 4.58], [7.38, 5.49, 6.33], [0.74, 9.6, 9.51], [4.73, 2.97, 5.69], [9.46, 0.37, 8.07], [0.43, 1.63, 9.91], [2.4, 5.24, 1.42], [0.39, 8.61, 7.4], [5.8, 8.12, 2.12], [7.33, 9.79, 7.94], [1.76, 2.45, 5.35]], "Si": [[9.84, 10.14, 5.05], [10.19, 0.25, 9.52], [0.76, 7.78, 6.04], [7.22, 8.05, 1.32]]}}, "density": {"method": "The volume that VASP's r²SCAN+rVV10 gave after the learned potential's quench.", "known_error": "It was 4% from the measured density (root mean square) in 45 oxide glasses and dense films.", "g_per_cm3": 2.43}, "thermal_conductivity": {"method": "Calculated by the harmonic theory of Allen and Feldman, in r²SCAN+rVV10 without spin, by our plane-wave PAW DFT code. That relaxed the cell's atoms again at its volume, to 0.003 eV/Å, and found its force constants by perturbation theory, at 500 eV and Γ. They were interpolated to 4×4×4 wavevectors, with the long-ranged forces of the Born charges. A mode's diffusivity sums its couplings to the others by the heat flux, and we gave that sum's delta function a Gaussian's standard deviation of 1.8 meV, which is four spacings of the lower half of the modes. The modes have Bose–Einstein statistics, and the structure is frozen at every temperature. Anharmonicity, the long free paths of sound waves, any electrons' heat and a film's interfaces are left out.", "known_error": "It usually reads low, and it failed its check on films. For about 55 bulk oxide glasses at room temperature, it gave a median 0.8 of the measured value, and 0.65 to 1.1 for eight in ten. About a quarter of those were measured as diffusivities, which we multiplied by our own heat capacities. For 19 oxide and nitride films the median was 0.8 too, but that range was 0.5 to 1.6, and it predicted the changes between one laboratory's films no better than assuming none. In–Zn and In–Ga–Zn oxides read 0.45 to 0.75, and no oxide of Hf or Zr could be checked. Other temperatures are nearly unchecked, and the cold values can be much lower still, as Si₃N₄'s was at 100 K.", "at_300_k_w_per_m_k": 0.668, "along_x_y_and_z_at_300_k_w_per_m_k": [0.699, 0.679, 0.627], "by_temperature_w_per_m_k": {"100 K": 0.355, "150 K": 0.472, "200 K": 0.554, "250 K": 0.617, "300 K": 0.668, "400 K": 0.745, "500 K": 0.8, "600 K": 0.84}}, "dielectric_response": {"method": "Perturbation theory in r²SCAN+rVV10 by our DFT code, on a shifted 2×2×2 mesh, with the ions' part from the harmonic modes at Γ. One soft mode can dominate that part in a cell.", "known_error": "These weren't themselves checked against measurements. In 356 oxide cells both constants were a median 2% above those of a method in VASP, whose static constant erred by about 25% against measured oxides. That one was 1.6 to 1.8 times too high for five of nine films with much La or Zr, and only 0.4 to 0.6 of the four highest measured constants, those of Nb₂O₅, SrTa₂O₆, LaLuO₃ and a bismuth borate.", "electronic_dielectric_constant": 2.49, "static_dielectric_constant": 5.73, "mean_born_charges_e": {"B": 2.21, "Ca": 2.36, "O": -1.63, "Si": 3.27}}, "run_times": ["r²SCAN+rVV10 relaxation, perturbation theory with a field and Allen–Feldman sums in our DFT code (100 atoms): 429 s on 16 vCPUs (AMD EPYC)."]}